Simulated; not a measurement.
{"formula": "Ba5Ta2O10", "space_group": "Cmc2_1", "property": "relaxed structure and formation energy", "method": {"name": "r²SCAN", "program": "dft", "known_error": "On oxides and halides in our tests, it missed measured formation enthalpies by 0.07 eV per atom and volumes by 1% on average. Its competing phases and elements may have used one too. Put on one zero, their energies agreed within 0.13 meV per atom in nine of ten, but about one magnetic run in fifty ended in another state."}, "notes": ["The values with spin–orbit coupling rest on a further run, with no atom moved. All the others leave it out.", "The hull is built from a list of measured and predicted phases of these elements, in the same method. Most of those were relaxed by a learned potential and then loosely by DFT, which in a few left the potential's cell as it was.", "In our tests the cohesive energies of 22 transition metals missed by 0.4 eV per atom on average, and a compound carries its elements' errors in proportion.", "A label such as Ba1 counts that element's sites, in the structure's order.", "The formation energy is relative to bcc Ba, bcc Ta and O₂ molecules.", "Our list of phases has no other structure of this formula, so none was compared.", "In a wide-gap oxide of Ti, V, Nb, Ta, Mo or W, the gap in r²SCAN is typically 0 to 15% below the measured edge of absorption, by our tests."], "caution": "Some of these results are doubtful; see the notes after them.", "values": {"formation_energy_eV_per_atom": -3.172, "energy_above_hull_meV_per_atom": 5, "cohesive_energy_eV_per_atom": 6.38, "band_gap_eV": 3.44, "gap_is_direct": false, "least_direct_gap_eV": 3.5, "density_g_per_cm3": 6.88, "volume_Å3_per_atom": 17.17, "magnetic_order": "none", "formation_energy_with_spin_orbit_eV_per_atom": -3.171, "band_gap_with_spin_orbit_eV": 3.43, "least_direct_gap_with_spin_orbit_eV": 3.48, "dimensions_of_bonding": 3, "is_polar": true, "nearest_neighbours_Å": {"Ta–O": 1.88, "Ba–O": 2.48}, "neighbours": {"Ba1 and Ba2": "10 O at 2.55 to 3.31 Å", "Ba3": "6 O at 2.54 to 2.83 Å [1 more O at 3.50 Å]", "Ba4": "12 O at 2.77 to 3.32 Å [BaO₁₂ anticuboctahedron]", "Ba5": "8 O (4 at 2.48 to 2.75 and 4 at 3.19 to 3.23 Å)", "Ta1 and Ta2": "6 O at 1.88 to 2.20 Å [TaO₆ octahedron, uneven bonds, angles 76 to 99°]", "O1": "5 Ba (2 at 2.55, 1 at 2.59 and 2 at 3.19 Å)", "O2 and O5": "2 Ta at 2.03 to 2.20 Å (87 to 88° apart) and 4 Ba at 2.75 to 3.12 Å", "O3": "1 Ta at 1.88 Å and 5 Ba at 2.73 to 3.32 Å", "O4": "1 Ta at 1.93 Å and 4 Ba (1 at 2.48, 1 at 2.77 and 2 at 3.03 Å)", "O6": "1 Ta at 1.91 Å and 5 Ba (1 at 2.54, 2 at 2.86 to 2.87 and 2 at 3.23 to 3.25 Å)", "O7": "1 Ta at 1.90 Å and 5 Ba (3 at 2.64 to 2.86 and 2 at 3.22 to 3.31 Å)"}, "shortest_distances_of_other_pairs_Å": {"Ta–Ta": 2.92, "Ba–Ta": 3.49, "Ba–Ba": 3.55}, "lowest_mixture_of_other_formulas": [{"formula": "Ba4Ta2O9", "space_group": "P6_3/m", "share_of_atoms": 0.882, "formation_energy_eV_per_atom": -3.232, "structure_is_from": "the Materials Project"}, {"formula": "BaO", "space_group": "Fm-3m", "share_of_atoms": 0.118, "formation_energy_eV_per_atom": -2.759, "structure_is_from": "the Materials Project"}], "energy_above_that_mixture_meV_per_atom": 5}, "structure": {"cell": {"a": 6.058, "b": 10.594, "c": 18.192}, "sites": [["Ba", "4a", 0, -0.0014, 0], ["Ba", "4a", 0, 0.0067, 0.2686], ["Ba", "4a", 0, 0.3138, 0.1122], ["Ba", "4a", 0, 0.3256, 0.8854], ["Ba", "4a", 0, 0.3442, 0.6567], ["Ta", "4a", 0, 0.3328, 0.4637], ["Ta", "4a", 0, 0.3434, 0.3033], ["O", "4a", 0, 0.0718, 0.1334], ["O", "4a", 0, 0.1941, 0.3734], ["O", "4a", 0, 0.475, 0.5259], ["O", "4a", 0, 0.4863, 0.7651], ["O", "8b", 0.2198, 0.4078, 0.3882], ["O", "8b", 0.2299, 0.2368, 0.5094], ["O", "8b", 0.2389, 0.2851, 0.2451]], "relaxed_in": "r²SCAN", "before_relaxation": {"source": "a guess, made by putting other elements into another crystal's structure, and relaxing or resizing it with learned potentials", "space_group": "Cmc2_1", "cell": {"a": 6.059, "b": 10.683, "c": 18.14}, "sites": [["Ba", "4a", 0, 0.0022, 0], ["Ba", "4a", 0, 0.0091, 0.2672], ["Ba", "4a", 0, 0.3182, 0.1111], ["Ba", "4a", 0, 0.3235, 0.8841], ["Ba", "4a", 0, 0.3417, 0.6571], ["Ta", "4a", 0, 0.3278, 0.4633], ["Ta", "4a", 0, 0.3465, 0.3026], ["O", "4a", 0, 0.0796, 0.1328], ["O", "4a", 0, 0.1949, 0.3708], ["O", "4a", 0, 0.4665, 0.5275], ["O", "4a", 0, 0.4833, 0.7654], ["O", "8b", 0.2195, 0.4057, 0.3884], ["O", "8b", 0.2297, 0.2302, 0.5075], ["O", "8b", 0.2398, 0.2911, 0.2438]]}}, "notes_on_the_results": {"notes": ["A learned potential took the relaxation's first steps, and DFT finished it. Its relaxation looked for no distortion of lower symmetry, except any that an order of spins or orbitals brings. A separate calculation of its harmonic phonons, in the same method, gave an imaginary mode. That may mean that the crystal would distort at 0 K. These values are for the structure as given.", "Through its 6 to 12 O, each Ba shares faces with 5 to 8 Ba and 0 to 6 Ta, edges with 0 to 3 Ba and 0 to 1 Ta, and corners with 5 to 11 Ba and 0 to 3 Ta. Through its 6 O, Ta1 shares faces with 7 Ba and 1 Ta, and corners with 6 Ba. Through its 6 O, Ta2 shares faces with 6 Ba and 1 Ta, an edge with 1 Ba, and corners with 6 Ba.", "The relaxed crystal is itself among the listed phases, one built by analogy with a form of Ba₅Nb₂O₁₀.", "No moments survive from a start with parallel spins.", "The band gap is indirect, from a point near k = (0.22, 1, 0) to Γ. The least direct gap lies at Γ. Here k is in the reciprocal axes of the conventional cell."]}, "run_times": {"relaxation_and_ground_state": ["The learned potential PET-MAD, first guess at the structure, which DFT may not use (34 atoms): 22 s on 4 vCPUs (AMD EPYC).", "r²SCAN single point, 2 runs (34 atoms): 21 s (24 k-points, spin-polarised) and 24 s (72 k-points) on 16 vCPUs (AMD EPYC).", "r²SCAN single point (34 atoms, 12 k-points): 22 s on 4 vCPUs (AMD EPYC).", "r²SCAN relaxation (34 atoms, 24 k-points, 8 steps): 28 s on 16 vCPUs (AMD EPYC).", "r²SCAN single point with band energies, 2 runs (34 atoms, 24 k-points): 19 s (bands at 12 k-points) and 27 s (bands at 29 k-points) on 16 vCPUs (AMD EPYC).", "r²SCAN+SOC single point with band energies (34 atoms, 12 k-points, bands at 11 k-points): 43 s on 16 vCPUs (AMD EPYC).", "Together these used 46 vCPU-minutes."]}}